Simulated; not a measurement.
{"formula": "Mn3CrS6", "space_group": "R-3", "property": "magnetic ground state among collinear orders", "method": {"name": "r²SCAN", "program": "dft", "known_error": "On metals of V to Ni other than oxides and halides in our tests, it told rightly whether a magnet has a net moment or is an antiferromagnet in 82 of 96, made strong magnets' net moments 14% too large on average, and gave moments to 13 of 22 that have no magnetic order. Its competing phases and elements may have used any of our builds. Put on one zero, their energies agreed within 0.13 meV per atom in nine of ten, but about one magnetic run in fifty ended in another state."}, "notes": ["The moments are spins alone, and a site's is that within a sphere whose radius is about 0.4 of its atom's shortest bond.", "A label such as Mn1 counts that element's sites, in the structure's order.", "The polarisation is averaged over about 0.1 eV.", "Without a U, r²SCAN can turn an insulating sulfide or selenide with moments into a metal, as r²SCAN did GaV₄S₈ in our tests, though most such metals had no gap in HSE06 either.", "r²SCAN can give a metal moments that are too large, or that the real one lacks, and can choose the wrong order."], "caution": "Some of these results are doubtful; see the notes after them.", "values": {"magnetic_order": "ferromagnetic", "kind_of_order_is_decided_in_this_method": true, "net_moment_μB_per_formula_unit": 15.0, "magnetisation_T": 0.96, "site_moments_μB": {"Mn1": 4.01, "Mn2": 3.65, "Cr": 3.04, "S": -0.08}, "spin_polarisation_at_fermi_level_percent": 100, "whole_band_gap_of_the_insulating_spin_eV": 1.47, "list_of_orders": [{"order": "parallel spins", "energy_meV_per_magnetic_atom": 0}, {"order": "Cr opposed to Mn (spins opposed in all of the Cr–Mn2 pairs at 3.03 Å, all at 4.41 Å, all of the Cr–Mn1 pairs at 4.52 Å and none of the Mn1–Mn1 pairs at 6.08 Å) (2.3 μB on Cr)", "energy_meV_per_magnetic_atom": 31}, {"order": "spins opposed in all of the Cr–Mn2 pairs at 3.03 Å, 1/3 at 4.41 Å, 1/3 of the Cr–Mn1 pairs at 4.52 Å and 2/3 of the Mn1–Mn1 pairs at 6.08 Å", "energy_meV_per_magnetic_atom": 37}]}, "structure": {"cell": {"a": 6.081, "c": 17.095}, "sites": [["Mn", "3a", 0, 0, 0], ["Mn", "6c", 0, 0, 0.323], ["Cr", "3b", 0, 0, 0.5], ["S", "18f", 0.0031, 0.3176, 0.5873]], "relaxed_in": "r²SCAN", "starting_structure": "a calculated one from the Alexandria database"}, "ground_state": {"method": "r²SCAN", "program": "dft", "energy_above_hull_meV_per_atom": 72}, "notes_on_the_results": {"notes": ["By their coarse meshes of k-points, the list's energies can be several meV off.", "This is the lowest state found from 12 collinear starts. The list's distances and energies, per Mn or Cr atom, are from rougher runs with fewer k-points, on the structure relaxed from parallel spins. With the two compared states relaxed and with the full k-points, the best other state (spins opposed in all of the Cr–Mn2 pairs at 3.03 Å, 1/3 at 4.41 Å, 1/3 of Cr–Mn1 at 4.52 Å and 2/3 of Mn1–Mn1 at 6.08 Å) lies 4.7 meV per Mn or Cr atom higher. The list leaves out further states, from +49 up.", "The best other state, which lay at +37 meV per Mn or Cr atom in the rougher runs, has relaxed into a structure that differs from the ground state's by a strain of up to 5.4% and shifts of up to 0.10 Å. A start with parallel spins that is relaxed from there reaches no clearly lower form.", "The Mn ions lie on a symmetry axis and, by a rough count from the net moment, may have their d level partly filled, and no run started from a Jahn–Teller distortion that alternates from ion to ion. So r²SCAN could have missed a gap that needs such a distortion, or an order of the orbitals or charges.", "It is a half-metal, with its gap in the minority spin."]}}